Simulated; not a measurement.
{"formula": "Zr5Ge1.5Sb1.5", "space_group": "P6_3/mcm", "property": "random alloy", "of": {"alloy": "Zr5(Ge1-xSbx)3", "x": 0.5}, "method": {"name": "r²SCAN on a special quasirandom cell of 64 atoms, at 0 K and without the entropy of mixing", "program": "The DFT code, and icet 4.0 for the arrangement", "known_error": "We have no test on such alloys, and in our tests on eight alloys of two metals, the mixing energy missed the measured or fitted one by 17 meV per atom on average, and by 48 in Cu–Au."}, "notes": ["The formation energy is relative to ω-Zr (lower in r²SCAN than its usual form), diamond Ge and rhombohedral Sb."], "values": {"mixing_energy_meV_per_atom": 4.5, "interaction_parameter_eV_per_shared_site": 0.048, "formation_energy_eV_per_atom": -0.817, "net_spin_moment_μB_per_atom": 0.0, "density_g_per_cm3": 7.31, "volume_Å3_per_atom": 21.23, "volume_above_vegards_law_percent": 0.2}, "structure": {"cell": {"a": 8.3, "c": 5.693}, "sites": [["Zr", "4d", "1/3", "2/3", 0], ["Zr", "6g", 0.2549, 0, 0.25], [{"Ge": 0.5, "Sb": 0.5}, "6g", 0.6137, 0, 0.25]], "relaxed_in": "r²SCAN", "starting_structure": "one between the relaxed Zr5Ge3 and Zr5Sb3, both begun in the structure of Zr5Ge3, which is a calculated one from the Materials Project"}, "ground_state": {"method": "r²SCAN", "program": "dft", "energy_above_hull_meV_per_atom": 36}, "notes_on_the_results": {"notes": ["Among measured and predicted phases the hull is of Zr5Ge2Sb (I4/mcm), Zr10GeSb6 (P-31m) and Zr6GeSb2 (P-62m), and lies 31 meV per atom below the end members in this structure, from which the mixing energy is taken.", "The mixing energy takes the end members on the cell's own k-points, and would be 4.2 meV per atom with them on their usual meshes. In our tests on small cells of metals, the k-points left errors of up to 4 meV per atom in the mixing energy.", "The cell's spins were started in the ferromagnetic order that was found for Zr5Sb3. No other start was tried, so a lower state may exist, and a real alloy's spins may be disordered. The mixing energy is taken from each end member's own lowest state, which for Zr5Ge3 has no moments.", "The cell ended with next to no moment.", "The structure is the supercell's average, in Zr5Ge3's symmetry, and the atoms lie up to 0.17 Å from its sites. A learned potential took the relaxation's first steps, and DFT finished it."]}, "run_times": {"this_property": ["r²SCAN single point, 5 runs (16 atoms): from 8 s (36 k-points, spin-polarised) to 68 s (324 k-points) on 4 vCPUs, summing to 2.5 min.", "r²SCAN relaxation, 2 runs (16 atoms): 28 s (175 k-points, 5 steps) and 57 s (324 k-points, 3 steps) on 4 vCPUs (Intel Xeon).", "r²SCAN single point with band energies (16 atoms, 175 k-points, bands at 78 k-points): 25 s on 4 vCPUs (AMD EPYC 9R45).", "The learned potential PET-MAD, first guess at the structure, which DFT may not use (16 atoms): 14 s on 4 vCPUs (AMD EPYC).", "r²SCAN single point, 5 runs (16 atoms): from 12 s (96 k-points, light settings) to 59 s (96 k-points, spin-polarised, light settings) on 4 vCPUs (AMD EPYC), summing to 2.9 min.", "r²SCAN single point, 14 runs: from 17 s (16 atoms, 96 k-points, spin-polarised, light settings) to 3.1 min (64 atoms, 75 k-points) on 16 vCPUs (AMD EPYC), summing to 10 min.", "r²SCAN relaxation, 3 runs (spin-polarised): from 26 s (16 atoms, 175 k-points, 5 steps) to 12 min (64 atoms, 36 k-points, 4 steps) on 16 vCPUs (AMD EPYC), summing to 23 min.", "r²SCAN single point with band energies (16 atoms, 324 k-points, bands at 78 k-points, spin-polarised): 42 s on 16 vCPUs (AMD EPYC).", "The learned potential PET-OMat, relaxations of the shaken end members, with the choice of their supercell (64 atoms): 32 s on 4 vCPUs (AMD EPYC).", "icet and the learned potential PET-OMat, search for a special quasirandom structure, and its relaxation to start DFT from (64 atoms): 34 s on 4 vCPUs (AMD EPYC).", "Together these used 9.6 vCPU-hours.", "Its runs, timed or not, include those on its pure end members."]}}